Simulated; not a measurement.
{"formula": "Hf3TiSb2", "space_group": "Immm", "property": "Mössbauer parameters", "of": {"nucleus": "121Sb"}, "method": {"name": "r²SCAN", "program": "dft", "known_error": "In our tests its isomer shifts missed 16 measured ones by 0.5 mm/s on average, and its quadrupole couplings missed 83 measured ones of various elements, three of them Sb's, by 10% in the median."}, "notes": ["The parameters are for atoms at rest. Velocities are for the γ ray of 37.13 keV. The coupling is eQVzz, for the ground level's tabulated quadrupole moment Q of −543 mb (Stone, IAEA, INDC(NDS)-0833, 2021).", "The hyperfine field rests on the calculated magnetic order, leaves out its orbital and dipolar parts, and isn't given as a value. At Sb in Pd₂MnSb it was 15% too large (Phys. Rev. C 13, OSTI 7362589).", "The isomer shift is against InSb, from the density at the nucleus by a straight line that is fitted to the measured shifts of 16 sites. In our tests that line put InSb itself at +0.47 mm/s, and not at zero. How well it ranks similar crystals hasn't been tested.", "Spin–orbit coupling is left out, which can move the gradients at and beside Hf and Sb. In our tests it moved some heavy elements' by next to nothing, and Bi's in Bi₂Se₃ by over half.", "The gradients are those of the magnetic state, whose order, uneven filling of the orbitals or slight distortion can give a site a gradient or an asymmetry that the structure's symmetry forbids."], "caution": "The crystal's structure or ground state is in some doubt; see the notes after the results.", "structure": {"cell": {"a": 3.912, "b": 4.217, "c": 15.302}, "sites": [["Hf", "2a", 0, 0, 0], ["Hf", "4j", 0.5, 0, 0.1735], ["Ti", "2c", 0.5, 0.5, 0], ["Sb", "4j", 0.5, 0, 0.3628]], "relaxed_in": "r²SCAN", "starting_structure": "a calculated one from the Alexandria database"}, "values": {"sites": {"Sb": {"isomer_shift_mm_per_s": 2.72, "quadrupole_coupling_mm_per_s": -0.74, "Vzz_1e21_V_per_m2": 1.7, "asymmetry": 0.06, "Vzz_axis": "along b", "contact_hyperfine_field_T": null}}}, "ground_state": {"method": "r²SCAN", "program": "dft", "energy_above_hull_meV_per_atom": 4, "magnetic_order": "antiferromagnetic"}, "notes_on_the_results": {"notes": ["At Sb the calculation gives a contact hyperfine field of size 0.6 T.", "By Löwdin's projections, Sb's valence shell holds 1.41 s and 3.74 p electrons, of which the p orbital along the axis of Vzz holds 1.23 electrons, and the two across it 1.25 each on average. These counts move charge from anions to cations, so they compare only between sites with like neighbours, and to about 0.03 electron. In our tests an imbalance of under 0.2 electron followed the gradient poorly. In a few test crystals an s electron was worth about −19 mm/s of shift, and a p electron +1.", "The remaining notes are on the crystal's structure and ground state.", "Only some starts reach its moments, and DFT often gives such a metal moments that the real one lacks, so this one's may not be real."]}, "run_times": {"this_property": ["r²SCAN single point with electric field gradients, 2 runs (12 atoms, spin-polarised): 62 s (392 k-points) and 1.7 min (768 k-points) on 16 vCPUs (AMD EPYC).", "r²SCAN single point (12 atoms, 392 k-points, spin-polarised): 1.7 min on 16 vCPUs (AMD EPYC).", "Together these used 71 vCPU-minutes."]}}